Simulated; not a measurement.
{"formula": "Zr2ZnN", "space_group": "Cmcm", "property": "electric field gradients and quadrupole couplings", "method": {"name": "r²SCAN", "program": "dft", "known_error": "In our tests on 74 crystals, 83 quadrupole couplings of various elements lay typically 10% from the measured ones, and within 25% four times in five, though small ones can be far off."}, "notes": ["The gradients are for atoms at rest. Vzz is the tensor's principal value of largest size. A coupling is the size of eQVzz/h, for the isotope's tabulated quadrupole moment Q (Stone, IAEA, INDC(NDS)-0833, 2021). A site's number counts its element's sites in the structure's order."], "caution": "Some of these results are doubtful; see the notes after them.", "values": {"sites": {"Zr1": {"Vzz_1e21_V_per_m2": 7.88, "asymmetry": 0.89, "isotope": "91Zr", "quadrupole_coupling_size_MHz": 33.5, "highest_NQR_line_MHz": 9.03}, "Zr2": {"Vzz_1e21_V_per_m2": -6.28, "asymmetry": 0.13, "isotope": "91Zr", "quadrupole_coupling_size_MHz": 26.7, "highest_NQR_line_MHz": 7.99}, "Zn": {"Vzz_1e21_V_per_m2": 4.89, "asymmetry": 0.24, "isotope": "67Zn", "quadrupole_coupling_size_MHz": 14.4, "highest_NQR_line_MHz": 4.28}, "N": {"Vzz_1e21_V_per_m2": -1.59, "asymmetry": 0.11, "Vzz_axis": "along c (towards a neighbouring Zr)", "isotope": "14N", "quadrupole_coupling_size_MHz": 0.784, "highest_NQR_line_MHz": 0.61}}}, "structure": {"cell": {"a": 3.282, "b": 17.129, "c": 4.44}, "sites": [["Zr", "4c", 0, 0.106, 0.25], ["Zr", "4c", 0, 0.2902, 0.25], ["Zn", "4c", 0, 0.461, 0.25], ["N", "4c", 0, 0.6975, 0.25]], "relaxed_in": "r²SCAN", "starting_structure": "a calculated one, made by putting other elements into a structure from the Materials Project or the Crystallography Open Database and relaxing it with the learned potential PET-OMat"}, "ground_state": {"method": "r²SCAN", "program": "dft", "energy_above_hull_meV_per_atom": 27, "magnetic_order": "none"}, "notes_on_the_results": {"notes": ["By Löwdin's projections, N's p orbital along the axis of Vzz holds 1.43 electrons, and the two across it 1.38 each on average. These counts move charge from anions to cations, so they compare only between sites with like neighbours, and to about 0.03 electron. In our tests an imbalance of under 0.2 electron followed the gradient poorly.", "At Zr1, Zr2 and Zn, a coarser mesh of k-points may change the gradient by up to a quarter, or by 0.04 × 10²¹ V/m² where it is small.", "Where the asymmetry is near 1, Vzz's sign and axis say little."]}, "run_times": {"this_property": ["r²SCAN single point with electric field gradients, 2 runs (8 atoms): 11 s (1,440 k-points) and 15 s (3,250 k-points) on 16 vCPUs (AMD EPYC).", "r²SCAN single point (8 atoms, 825 k-points): 21 s on 4 vCPUs (AMD EPYC).", "Together these used 8.3 vCPU-minutes."]}}